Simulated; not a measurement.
{"formula": "MgCrO(PO4)", "space_group": "C2/c", "property": "dielectric response", "method": {"name": "r²SCAN+U (U = 1 eV on Cr) finite displacements for the vibrations and the Born charges, by forces and Berry phases, and HSE06 perturbation theory for the electronic permittivity, at 0 K, in its magnetic order", "program": "dft", "known_error": "In our tests of this method on magnetic insulators in which HSE06 gave a value, most of them with a U, the electronic permittivity was typically 5% from the measured one (12 crystals, whose mean errors reached 10%), and the static one typically 7% (15, many measured at room temperature, whose mean errors reached 21%)."}, "notes": ["Perturbation theory here doesn't take r²SCAN with spin, so the electronic permittivity is HSE06's, on the same structure.", "The indices and the reflectance, at normal incidence, hold well below the gap and above the vibrations, and the polarisability is by Clausius and Mossotti's relation. A single permittivity is a mean over directions, and the single index and the reflectance follow from the mean electronic permittivity. The principal indices are listed lowest first, and the birefringence is their spread.", "Tensors have x along a and y in the plane of a and b, and a Born tensor is that of the atom at its site's listed position, with a row for each direction of the field. An element's sites are numbered in the structure's order.", "The listed frequencies are harmonic, at Γ and transverse, with each degenerate set given once, and a negative one is imaginary. Stability away from Γ wasn't calculated.", "The remaining notes are on the crystal's structure and ground state.", "In our tests on oxides, the gap in r²SCAN with a U missed measured ones by 0.5 eV on average, and was about as often too wide as too narrow.", "r²SCAN+U can choose the wrong magnetic order, or give one to a crystal that really has none."], "caution": "Some of these results are doubtful; see the notes after them.", "values": {"static_permittivity": null, "electronic_permittivity": 3.18, "ionic_permittivity": null, "refractive_index": 1.78, "principal_refractive_indices": [1.724, 1.75, 1.875], "birefringence": 0.151, "reflectance_below_the_gap": 0.079, "electronic_polarisability_Å3_per_formula_unit": 8.97, "static_permittivity_tensor": null, "electronic_permittivity_tensor": [[3.08, 0, -0.22], [0, 3.06, 0], [-0.22, 0, 3.4]], "born_charges_e": [{"site": "Mg", "mean": 2.15, "tensor": [[1.96, 0, -0.13], [0, 2.35, 0], [-0.15, 0, 2.13]]}, {"site": "Cr", "mean": 3.57, "tensor": [[3.44, -0.05, -0.58], [0.32, 3.02, 0.3], [-0.48, 0.61, 4.23]]}, {"site": "P", "mean": 3.79, "tensor": [[3.67, 0, 0.09], [0, 4.04, 0], [-0.15, 0, 3.65]]}, {"site": "O1", "mean": -2.23, "tensor": [[-1.74, 0, 1.18], [0, -1.52, 0], [1.18, 0, -3.42]]}, {"site": "O2", "mean": -1.8, "tensor": [[-1.39, 0.37, 0.47], [0.41, -2.15, -0.68], [0.49, -0.65, -1.86]]}, {"site": "O3", "mean": -1.84, "tensor": [[-2.28, -0.61, -0.75], [-0.47, -1.8, -0.3], [-0.69, -0.4, -1.44]]}], "infrared_active_frequencies_cm-1": [69, 126, 159, 231, 260, 287, 291, 316, 318, 334, 357, 382, 411, 486, 531, 560, 581, 667, 677, 703, 975, 978, 1020, 1039], "permittivity_that_each_adds": null, "other_optical_frequencies_cm-1": [-89, 99, 133, 143, 223, 259, 264, 312, 356, 386, 404, 479, 559, 590, 663, 690, 788, 983, 989, 1043, 1075], "highest_polar_longitudinal_frequency_cm-1": 1149}, "structure": {"cell": {"a": 7.168, "b": 8.06, "c": 6.961, "beta": 117.42}, "sites": [["Mg", "4e", 0, 0.3148, 0.25], ["Cr", "4a", 0, 0, 0], ["P", "4e", 0, 0.6454, 0.25], ["O", "4e", 0, 0.0828, 0.25], ["O", "8f", 0.0284, 0.248, 0.5817], ["O", "8f", 0.183, 0.4799, 0.8602]], "relaxed_in": "r²SCAN+U (U = 1 eV on Cr)", "starting_structure": "a calculated one from the Alexandria database"}, "ground_state": {"method": "r²SCAN+U", "program": "dft", "energy_above_hull_meV_per_atom": 104, "magnetic_order": "antiferromagnetic"}, "notes_on_the_results": {"notes": ["The static permittivity is too unsure to count as a result. A vibration at Γ is imaginary, at 89i cm⁻¹, so in r²SCAN+U the crystal would distort, unless zero-point motion or heat holds it. The ions' response holds only at a minimum. Moving the atoms along the vibration at 89i cm⁻¹ would lower the space group to P-1. As calculated, the static permittivity would be 6.24 along b, and from 10.2 to 31.8 in the plane of a and c, with a mean of 16.1.", "The lowest optical vibration's kinetic energy is 58% O and 34% Mg, and the highest one's 62% O and 37% P.", "By site, the lowest vibration's kinetic energy is 41% O2, 34% Mg and 17% O3.", "The structure's symmetry forbids piezoelectricity.", "For comparison, the crystal was relaxed again and calculated wholly in PBEsol, with a U of 2.8 eV on Cr. Its volume there is 0.1% smaller. Its gap on the k-mesh is then 1.98 eV. That gives a mean electronic permittivity of 3.69 and no firm static one, with the lowest vibration at 93i cm⁻¹. That relaxation, and any run in PBEsol with phonons or Berry phases, count in this record's times, but not in its values."]}, "run_times": {"this_property": ["r²SCAN+U finite-difference Γ-point phonons with their ground state (32 atoms, 48 k-points, spin-polarised): 14 min on 16 vCPUs (Intel Xeon).", "r²SCAN+U single point with Berry-phase polarisation, 25 runs (32 atoms, 80 k-points, spin-polarised): 22 to 90 s each on 16 vCPUs, summing to 23 min.", "HSE06 single point (32 atoms, 16 k-points, spin-polarised): 40 s on 16 vCPUs (Intel Xeon).", "HSE06 DFPT permittivity and Born charges with their ground state (32 atoms, 16 k-points, further k-points of its own for the field's response, spin-polarised): 9.3 min on 32 vCPUs (Intel Xeon).", "PBEsol+U single point (32 atoms, 36 k-points, spin-polarised): 39 s on 4 vCPUs (Intel Xeon).", "PBEsol+U single point (32 atoms, 120 k-points, spin-polarised): 13 s on 16 vCPUs (AMD EPYC).", "PBEsol+U relaxation (32 atoms, 36 k-points, spin-polarised, 6 steps): 19 s on 16 vCPUs (Intel Xeon).", "PBEsol+U single point with band energies, 3 runs (32 atoms, 120 k-points, spin-polarised): from 13 s (bands at 22 k-points) to 25 s (bands at 75 k-points) on 16 vCPUs, summing to 58 s.", "PBEsol+U DFPT Γ-point phonons, permittivity and Born charges with their ground state (32 atoms, 48 k-points, further k-points of its own for the field's response, spin-polarised): 2.5 min on 16 vCPUs (AMD EPYC).", "Together these used 16 vCPU-hours."]}}